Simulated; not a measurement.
{"formula": "Cu2WS4", "space_group": "I-42m", "property": "dielectric response", "method": {"name": "r²SCAN perturbation theory for the field, and r²SCAN+rVV10 finite displacements for the vibrations, at 0 K", "program": "dft"}, "notes": ["Our six compounds of Cu had electronic permittivities 15 to 38% too high.", "The indices and the reflectance, at normal incidence, hold well below the gap and above the vibrations, and the polarisability is by Clausius and Mossotti's relation. A single permittivity is a mean over directions, and the single index and the reflectance follow from the mean electronic permittivity. The principal indices are listed lowest first, and the birefringence is their spread.", "Tensors have x along a and y in the plane of a and b, and a Born tensor is that of the atom at its site's listed position, with a row for each direction of the field.", "The listed frequencies are harmonic, at Γ and transverse, with each degenerate set given once. Stability away from Γ wasn't calculated.", "The static permittivity is for a cell that keeps its shape, so it leaves out any part from a piezoelectric strain.", "The values leave out spin–orbit coupling.", "The remaining notes are on the crystal's structure and ground state.", "r²SCAN+rVV10 puts Cu's and Ag's filled d levels too high, so such a compound's gap is typically 0.6 to 1.1 eV too narrow, and can close."], "structure": {"cell": {"a": 5.393, "c": 10.119}, "sites": [["Cu", "4c", 0, 0.5, 0], ["W", "2a", 0, 0, 0], ["S", "8i", 0.239, 0.239, 0.1274]], "relaxed_in": "r²SCAN+rVV10", "starting_structure": "a measured one from the Crystallography Open Database"}, "values": {"static_permittivity": 6.66, "electronic_permittivity": 6.31, "ionic_permittivity": 0.35, "refractive_index": 2.51, "principal_refractive_indices": [2.204, 2.652, 2.652], "birefringence": 0.448, "reflectance_below_the_gap": 0.185, "electronic_polarisability_Å3_per_formula_unit": 22.4, "static_permittivity_tensor": [[7.48, 0, 0], [0, 7.48, 0], [0, 0, 5.02]], "electronic_permittivity_tensor": [[7.03, 0, 0], [0, 7.03, 0], [0, 0, 4.86]], "born_charges_e": [{"site": "Cu", "mean": 0.11, "tensor": [[0.47, 0, 0], [0, -0.41, 0], [0, 0, 0.27]]}, {"site": "W", "mean": 2.37, "tensor": [[2.89, 0, 0], [0, 2.89, 0], [0, 0, 1.33]]}, {"site": "S", "mean": -0.65, "tensor": [[-0.74, -0.5, -0.85], [-0.5, -0.74, -0.85], [-0.41, -0.41, -0.47]]}], "infrared_active_frequencies_cm-1": [100, 110, 197, 201, 217, 274, 444, 446], "permittivity_that_each_adds": [0.01, 0.01, 0.01, 0.01, 0.0, 0.01, 0.27, 0.04], "other_optical_frequencies_cm-1": [98, 232, 260, 297, 462], "highest_polar_longitudinal_frequency_cm-1": 456}, "ground_state": {"method": "r²SCAN+rVV10", "program": "dft", "energy_above_hull_meV_per_atom": 39, "magnetic_order": "none"}, "notes_on_the_results": {"notes": ["Of the 0.35 that the ions add to the mean permittivity, 0.27 comes from the vibration at 444 cm⁻¹ (kinetic energy 81% S and 17% W) and 0.04 from that at 446 cm⁻¹ (81% S and 17% W). The polar vibrations' mean frequency, weighted by what each adds and taken over inverse squares, is 405 cm⁻¹. That leaves out those under 197 cm⁻¹, which together add only 0.02.", "The lowest optical vibration's kinetic energy is 84% Cu and 16% S, and the highest one's 100% S."], "on_the_method": {"known_error": "In our tests against measurements, in r²SCAN, electronic permittivities over 5, in transition metals' compounds, were typically 16% too high (12 crystals), and static ones under 20 in those compounds were 13% off (10, mostly measured at room temperature)."}}, "run_times": {"this_property": ["r²SCAN+rVV10 finite-difference Γ-point phonons with their ground state (7 atoms, 5×5×5 k-mesh): 21 s on 16 vCPUs (AMD EPYC).", "r²SCAN DFPT permittivity and Born charges with their ground state (7 atoms, 5×5×5 k-mesh, further k-points of its own for the field's response): 41 s on 4 vCPUs (Intel Xeon).", "Together these used 8.3 vCPU-minutes."]}}